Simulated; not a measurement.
{"formula": "BaGaAsF", "space_group": "P4/nmm", "property": "optical response and colour of a metal", "method": {"name": "r²SCAN", "program": "dft", "known_error": "In our tests on 21 metals, its reflectance near 633 nm missed the measured one by 4 percentage points in the median, but by 19 to 28 in copper, TiN and AuAl₂, and in an earlier test by 38 in VN."}, "notes": ["The spectrum is that of independent particles, without local fields or spin–orbit coupling. The free electrons' damping isn't calculated, but taken as 0.1 eV. The transitions between bands are smeared by 0.1 eV, and their lifetimes, which would smooth peaks and dips, are left out.", "A reflectance is a flat surface's at normal incidence, and the colour is that of its mirror reflection in daylight. They and ε are means over polarisations. The film is free-standing and has that mean ε, and the sunlight is AM1.5G. The sphere is far smaller than the wavelength, and a value for a range is a mean over photon energy. The dip is the lowest clear local minimum from 390 to 750 nm, and its place is only rough.", "The lowest plasmon is taken as the first energy at which ε₁ rises through zero with an ε₂ under 2, or under 5 if that zero is sharp. The strongest peak of energy loss can lie far higher. Over 8 eV ε₁ often grazes zero, so the plasmon can be many eV wide, and another zero could have counted. Its energy hasn't been tested against measurement."], "structure": {"origin_choice": 2, "cell": {"a": 4.645, "c": 8.331}, "sites": [["Ba", "2c", 0.25, 0.25, 0.3397], ["Ga", "2a", 0.75, 0.25, 0], ["As", "2c", 0.25, 0.25, 0.8568], ["F", "2b", 0.75, 0.25, 0.5]], "relaxed_in": "r²SCAN", "starting_structure": "a calculated one from the Alexandria database"}, "values": {"unscreened_plasma_energy_of_free_electrons_eV": 4.49, "least_unscreened_plasma_energy_over_polarisations_eV": 0.34, "polarisation_of_plasmon_and_onset": "across c", "lowest_plasmon_eV": 8.1, "interband_onset_eV": 1.08, "reflectance_percent": {"450 nm": 38, "550 nm": 39, "633 nm": 34, "650 nm": 32}, "permittivity_at_633_nm": {"ε1": 8.2, "ε2": 7.7}, "dip_in_reflectance": {"wavelength_nm": 740, "reflectance_percent": 22}, "interband_ε2": {"0.5 eV": 0.23, "0.75 eV": 0.18, "1 eV": 0.25, "1.25 eV": 2.0, "1.5 eV": 2.6, "2 eV": 8.0, "3 eV": 5.6, "5 eV": 12}, "colour_CIELAB": {"L*": 68, "a*": -7, "b*": 0, "C*": 7}, "sunlight_absorbed_by_an_opaque_piece_percent": 58, "daylight_through_a_10_nm_film_percent": 41, "width_of_hyperbolic_range_eV": 0.99, "absorption_of_a_small_sphere_in_water_um2_per_um3": {"400 to 700 nm": 15, "700 to 1350 nm": 11}, "mean_interband_ε2_from_800_to_2500_nm": 1.0}, "ground_state": {"method": "r²SCAN", "program": "dft", "energy_above_hull_meV_per_atom": 93, "magnetic_order": "none"}, "notes_on_the_results": {"notes": ["The free electrons' plasma energy is 4.49 eV (5.5 across c and 0.3 along c). The plasmon is given for light polarised across c, where the crystal conducts best. That polarisation's ε₁ first rises through zero at 1.51 eV, but with an ε₂ of 4.7 that is too damped to count as a plasmon. With such a loss a zero counts only if its width is under a fifth of its energy, and this one's width is 0.49 eV. The lowest zero that is sharp, or has little loss, is the plasmon at 8.10 eV.", "Up to 8 eV, the mean ε₂ of the transitions between bands has local peaks of 12 at 2.3 eV and 12 at 4.8 eV. For light polarised across c, the ε₂ of the transitions between bands first reaches 1 at 1.08 eV. A clear window, in which it stays under 1 just above the plasmon, is looked for only where the plasmon lies under 5 eV.", "At 633 nm, by axis, ε is 8.1 + 11i across c and 8.4 + 0.34i along c. Depending on the polarisation, it reflects 38% across c and 24% along c, a contrast of 15 points by the unrounded values.", "Between 0.5 and 5 eV, a small sphere of it in water absorbs with its most prominent peak at 1.35 eV, where its cross-section for each volume is 20 μm² per μm³ and ε is −3.3 + 4.7i for the polarisation that absorbs most. By 5 eV that cross-section has risen further, to 47. The sphere's plasmon needs ε₁ near −3.5 and a small ε₂.", "From 0.3 eV, the lowest energy that is looked at, to 1.29 eV the crystal is hyperbolic: ε₁ is negative for one polarisation and positive for another, and in both larger in size than ε₂. The loss matters least at 0.86 eV, where ε is −29 + 4.8i across c and 6.8 + 0.28i along c. Its upper end is set by the negative ε₁, and just beyond it ε is −4.4 + 4.6i across c."]}, "run_times": {"this_property": ["r²SCAN single point with independent-particle optics (8 atoms, 384 k-points, 192-point k-mesh for the optics, 107 bands, k·p interpolation between the k-points): 29 s on 4 vCPUs (AMD EPYC)."]}}